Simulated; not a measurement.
{"material": "amorphous Al₃O₃N", "defect": "holes trapped by the film itself, singly and as a closed-shell pair", "method": "These results are calculated by density functional theory, in the hybrid HSE06 unless a key names another functional. The film is modelled by 6 periodic cells, with no surface, which were chosen from 12 for a low energy and a wide gap. First the learned potential PET-MAD-S 1.6 quenched them from the melt at about 60 K/ps, with springs to keep hot anions from pairing. r²SCAN then aged each by keeping whichever of over 100 local disturbances lowered it, and r²SCAN+rVV10 relaxed it to zero stress. Plain r²SCAN then relaxed its atoms once more. Each site is one cell, with the deepest trap that was found in it at each charge. A pair can lie elsewhere than a single carrier, or switch several bonds, so U needn't be one trap's. Our plane-wave PAW DFT code relaxed each charge at fixed volume and spin, first in r²SCAN (500 eV) from distorted starts and from the neighbouring charges' structures, and then in HSE06 (450 eV) from the best of those, at the k-point (¼, ¼, ¼), with Γ too for the band edges. Spin–orbit coupling and zero-point motion are left out. Charged cells have Kumagai and Oba's correction, and vertical levels that of Gake et al., both in our own code, with the film's dielectric constants from perturbation theory in r²SCAN, at Γ in one to three of its cells.", "known_error": "In our tests, mostly on vacancies, H and main-group guests in oxides and nitrides, a site's thermodynamic level in HSE06 moved by 0.05 eV in VASP at the same structures (root mean square), by 0.2 in a cell four times as large, and by 0.2 with 60% more starts, which moved a mean of six sites by 0.1. Most hardly moved, and a few by 1 eV or more. Those starts moved HSE06's vertical levels by 0.4 eV, and formation energies in both HSE06 and r²SCAN by 0.2, apart from two sites in Si₃N₄. Where we compared them, HSE06's gaps of such cells lay from about 1.5 eV under measured ones (SiO₂ and AlN) to about 1 over (Nb₂O₅), so whether a level near an edge is in a real film's gap isn't settled.", "check_against_measurements": "We found no measured level of an identified defect in an amorphous nitride. In HSE06, eleven vertical levels in amorphous oxides were 0.9 eV from measured absorption, photoemission and detrapping energies (root mean square), which misses our bar of 0.6, though an absorption also has the attraction that these leave out. The error in a change was 1.2 eV, against 2.1 for predicting none. HSE06's thermodynamic levels in two silicate glasses failed against redox potentials in melts: under 80% of pairs were in order, and changes were worse than predicting none. A melt compensates each charge and these cells don't, and the errors follow the defect's charge, by about 1 eV for each unit.", "definitions": "A level is the Fermi level at which two relaxed charges are equal in energy, whatever barrier lies between them. A vertical level keeps the atoms of its first charge, and has no attraction between electron and hole. Each method's edges are its own highest filled and lowest empty levels of the same cell with nothing added. They can be tail states, and they and the film's own traps can lie on the miscoordinated atoms that a fast quench leaves. U is the level at which a charge gains an electron less that at which it loses one. A carrier counts as spread if under about half of it lies in a sphere of 15 atoms' volume. So small a cell can't hold a shallow, hydrogen-like state. A state with no unpaired electron is spin-restricted. Each method has its own state of each charge, which is the lowest that it found, except that one with a spread carrier has to be 0.7 eV lower to count. Charges that weren't tried can be lower, as the film itself can trap further carriers. A bond is any contact within 0.45 Å of the covalent radii's sum that no third atom bridges at over 80°. An atom's spin or share is that in its Voronoi cell.", "charges_tried": ["+2", "+1", "0"], "site": "3 of 6", "the_host_cells_atoms_by_number_of_bonds_in_r2scan": {"Al": {"4": 30, "5": 18}, "N": {"4": 16}, "O": {"2": 2, "3": 42, "4": 4}}, "structure_before_relaxing_made_from_the_r2scan_host": {"lattice_angstrom": [[10.847, -0.147, 0.051], [-0.147, 10.408, 0.004], [0.052, 0.003, 10.588]], "positions_angstrom": {"Al1": [5.86, 2.33, 2.82], "Al2": [1.14, 2.17, 2.41], "Al3": [4.69, 9.88, 2.21], "Al4": [3.04, 9.25, 5.79], "Al5": [9.18, 1.27, 5.56], "Al6": [9.52, 7.9, 7.76], "Al7": [4.68, 2.75, 0.03], "Al8": [5.92, 0.43, 5.23], "Al9": [10.06, 4.05, 5.0], "Al10": [2.42, 0.37, 0.4], "Al11": [1.99, 4.56, 0.81], "Al12": [1.47, 9.47, 2.86], "Al13": [9.42, 0.14, 8.49], "Al14": [7.47, 4.76, 3.58], "Al15": [8.58, 6.96, 5.3], "Al16": [4.9, 5.18, 2.05], "Al17": [6.89, 4.05, 8.96], "Al18": [5.64, 7.98, 4.81], "Al19": [2.44, 7.37, 8.73], "Al20": [6.34, 5.87, 6.72], "Al21": [0.89, 0.47, 5.05], "Al22": [10.2, 4.46, 2.13], "Al23": [5.68, 1.52, 8.08], "Al24": [4.37, 9.82, 9.83], "Al25": [8.96, 5.16, 7.71], "Al26": [10.89, 2.48, 7.29], "Al27": [6.15, 7.39, 1.9], "Al28": [7.28, 9.1, 10.59], "Al29": [8.81, 2.18, 2.23], "Al30": [2.03, 5.33, 3.52], "Al31": [9.88, 5.41, 10.22], "Al32": [7.65, 1.55, 0.05], "Al33": [7.11, 3.13, 5.82], "Al34": [10.86, 2.39, 10.4], "Al35": [1.05, 7.64, 5.66], "Al36": [4.49, 4.1, 4.77], "Al37": [3.51, 6.43, 6.39], "Al38": [8.67, 9.84, 3.88], "Al39": [9.2, 7.65, 2.17], "Al40": [1.35, 4.98, 6.85], "Al41": [6.47, 8.73, 7.71], "Al42": [3.14, 1.87, 6.47], "Al43": [3.14, 7.53, 0.86], "Al44": [1.42, 9.88, 8.01], "Al45": [0.61, 7.22, 1.1], "Al46": [10.03, 10.27, 1.04], "Al47": [3.24, 3.97, 8.44], "Al48": [5.34, 6.79, 9.55], "N49": [9.84, 6.17, 1.33], "N50": [2.04, 6.25, 1.81], "N51": [10.41, 4.31, 6.87], "N52": [2.11, 8.34, 7.2], "N53": [4.8, 6.65, 0.9], "N54": [2.94, 9.36, 1.62], "N55": [2.71, 5.7, 8.02], "N56": [0.28, 4.31, 0.18], "N57": [7.26, 4.31, 7.17], "N58": [1.93, 5.99, 5.39], "N59": [0.84, 1.2, 0.79], "N60": [6.37, 2.37, 9.6], "N61": [6.18, 3.52, 4.22], "N62": [-0.07, 8.85, 1.8], "N63": [8.71, -0.05, 10.26], "N64": [1.57, 9.09, 4.64], "O65": [4.05, 1.11, 0.27], "O66": [1.88, 3.29, 7.37], "O67": [5.08, 3.45, 1.61], "O68": [7.68, 0.53, 4.61], "O69": [6.18, 9.21, 5.92], "O70": [4.01, 10.74, 5.91], "O71": [8.46, 3.96, 2.39], "O72": [9.21, 0.36, 2.44], "O73": [1.53, 0.82, 3.41], "O74": [4.01, 7.81, 5.34], "O75": [1.78, 0.65, 6.67], "O76": [6.71, 6.66, 5.12], "O77": [5.5, 5.04, 9.3], "O78": [10.02, 6.49, 8.78], "O79": [7.69, 8.11, 1.38], "O80": [3.37, 2.87, 5.1], "O81": [7.11, 1.71, 1.76], "O82": [9.13, 1.43, 7.29], "O83": [5.59, 9.62, 0.63], "O84": [3.95, 8.03, 9.59], "O85": [6.5, 5.83, 2.6], "O86": [10.93, 1.62, 8.85], "O87": [5.53, 8.53, 3.12], "O88": [6.33, 1.68, 6.46], "O89": [3.89, 5.17, 3.5], "O90": [9.89, 10.2, 5.06], "O91": [8.23, 9.2, 7.74], "O92": [0.24, 4.96, 3.65], "O93": [4.14, 2.42, 7.94], "O94": [1.62, 7.53, 10.26], "O95": [5.42, 7.16, 7.59], "O96": [10.42, 2.67, 2.74], "O97": [10.18, 7.5, 6.08], "O98": [-0.25, 9.47, 8.3], "O99": [6.72, 7.94, 9.44], "O100": [3.24, 3.76, 10.23], "O101": [8.67, 2.87, 5.01], "O102": [8.14, 6.7, 7.09], "O103": [2.55, 10.19, 9.34], "O104": [8.51, 4.61, 9.43], "O105": [8.79, 5.36, 4.62], "O106": [0.13, 2.18, 5.47], "O107": [5.47, 10.18, 8.47], "O108": [4.74, 5.15, 6.16], "O109": [8.63, 8.07, 3.82], "O110": [5.2, 0.76, 3.4], "O111": [9.16, 2.33, 0.44], "O112": [2.15, 3.59, 2.28]}}, "gap_in_hse06_ev": 4.9, "gap_in_r2scan_ev": 3.96, "levels": [{"charges": "+2/+1", "above_valence_edge_in_hse06_ev": 1.83, "below_conduction_edge_in_hse06_ev": 3.07, "above_valence_edge_in_r2scan_ev": 0.95}, {"charges": "+1/0", "above_valence_edge_in_hse06_ev": 0.99, "below_conduction_edge_in_hse06_ev": 3.9, "above_valence_edge_in_r2scan_ev": 0.36}, {"charges": "+2/0", "above_valence_edge_in_hse06_ev": 1.41, "below_conduction_edge_in_hse06_ev": 3.49, "above_valence_edge_in_r2scan_ev": 0.65}], "vertical_levels": [{"from_charge": "+1", "to_charge": "0", "above_valence_edge_in_hse06_ev": 2.96, "below_conduction_edge_in_hse06_ev": 1.93}], "u_by_charge_in_hse06_ev": {"+1": -0.84}, "states_in_hse06": [{"charge": "+2", "unpaired_electrons": 0, "carriers": "bound", "lowest_of_the_charges_tried_at_fermi_levels": "below 1.41 eV", "correction_included_in_hse06_ev": 0.62, "new_bonds_between_anions": ["N55–N58 at 1.69 Å"], "trapped_pairs": [{"what": "two holes, in a new bond", "mainly_on": [{"atom": "N55", "bonds": "N at 1.69, Al at 1.89, Al at 1.90, Al at 2.01, Al at 2.17 Å"}, {"atom": "N58", "bonds": "N at 1.69, Al at 1.90, Al at 1.93, Al at 1.96 Å"}]}], "other_minima": [{"uncorrected_energy_over_this_in_hse06_ev": 0.05, "unpaired_electrons": 0}], "unpaired_electrons_tried_in_either_method": [0], "starts": {"HSE06": 3, "r²SCAN": 13}, "largest_force_ev_per_angstrom": 0.03, "relaxed_positions_of_atoms_that_moved_over_0.15_angstrom": {"Al2": [1.0, 2.17, 2.32], "Al5": [9.13, 1.27, 5.71], "Al9": [10.36, 3.81, 5.27], "Al11": [1.96, 4.53, 0.45], "Al13": [9.31, -0.05, 8.46], "Al14": [7.34, 4.86, 3.65], "Al19": [2.42, 7.84, 8.78], "Al22": [9.9, 4.73, 2.79], "Al25": [8.91, 4.97, 7.72], "Al26": [11.46, 2.45, 7.26], "Al29": [8.86, 2.31, 2.13], "Al30": [2.06, 5.0, 3.06], "Al34": [10.93, 2.35, 10.15], "Al35": [1.08, 7.83, 6.05], "Al37": [3.73, 6.55, 6.61], "Al40": [0.95, 5.08, 7.96], "Al42": [3.41, 1.79, 6.35], "Al44": [1.29, 10.29, 8.12], "Al47": [3.6, 4.14, 8.32], "N49": [9.91, 6.05, 1.41], "N50": [2.04, 6.13, 1.58], "N51": [10.4, 4.11, 7.1], "N52": [2.14, 8.78, 7.28], "N55": [2.67, 6.09, 8.12], "N56": [0.48, 4.33, -0.64], "N58": [1.88, 6.14, 6.64], "O66": [2.03, 3.58, 7.64], "O71": [8.28, 3.98, 2.44], "O72": [9.34, 0.5, 2.45], "O75": [1.82, 0.97, 6.66], "O76": [6.73, 6.52, 5.08], "O77": [5.32, 5.07, 9.03], "O78": [10.19, 6.34, 8.75], "O82": [8.89, 1.26, 7.42], "O86": [11.19, 1.37, 8.68], "O91": [8.2, 8.99, 7.76], "O92": [0.53, 4.95, 3.98], "O93": [4.27, 2.44, 7.81], "O94": [1.61, 7.75, 10.3], "O96": [10.41, 2.94, 2.73], "O100": [3.39, 3.79, 10.11], "O102": [8.21, 6.53, 7.03], "O104": [8.35, 4.75, 9.49], "O105": [8.96, 5.46, 4.29], "O108": [4.66, 5.07, 6.29], "O111": [9.24, 2.43, 0.3], "O112": [2.05, 3.54, 1.98]}}, {"charge": "+1", "unpaired_electrons": 1, "carriers": "bound", "correction_included_in_hse06_ev": 0.19, "atoms_with_most_spin": [{"atom": "N58", "spin": 0.79, "bonds": "Al at 1.90, Al at 1.93, Al at 2.02 Å"}], "other_minima": [{"uncorrected_energy_over_this_in_hse06_ev": 0.15, "unpaired_electrons": 1}, {"uncorrected_energy_over_this_in_hse06_ev": 0.55, "unpaired_electrons": 1}, {"uncorrected_energy_over_this_in_hse06_ev": 0.82, "unpaired_electrons": 1}], "unpaired_electrons_tried_in_either_method": [1], "starts": {"HSE06": 6, "r²SCAN": 8}, "largest_force_ev_per_angstrom": 0.016, "relaxed_positions_of_atoms_that_moved_over_0.15_angstrom": {"Al37": [3.87, 6.56, 6.7], "N58": [1.74, 5.97, 5.27]}}, {"charge": "0", "unpaired_electrons": 0, "lowest_of_the_charges_tried_at_fermi_levels": "above 1.41 eV", "unpaired_electrons_tried_in_either_method": [0], "starts": {"HSE06": 2, "r²SCAN": 3}, "largest_force_ev_per_angstrom": 0.03}]}